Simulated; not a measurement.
{"formula": "CoIrZn6", "space_group": "Pmm2", "property": "surface energy and work function", "of": {"face": "(0 0 1)", "terminations": ["2 Zn, with CoZn at 0.88 Å beneath it as cut", "2 Zn, with Ir at 0.85 Å beneath it as cut"]}, "method": {"name": "r²SCAN on a slab", "program": "dft", "known_error": "In our r²SCAN tests on four faces of Fe and Ni, work functions were 0.25 to 1.0 eV too low, and Fe's mean surface energy matched measurement; other magnets' are untested."}, "notes": ["The slab was started in the crystal's magnetic order, and no other was tried at the face.", "The surface stress is rough: in our test on one face of a metal, it went from 0.8 to 1.9 N/m with the mesh and the thickness.", "The moments are sizes, for each element's outermost atoms, however deep those lie. Each is within a sphere whose radius is about 0.4 of its atom's shortest bond, so a change in that bond at the face changes the value by that alone.", "The cut breaks 36.1 Zn–Zn (2.61 to 2.82 Å), 9.0 Co–Zn (2.70 Å) and 9.0 Ir–Zn (2.70 Å) bonds per nm², for the two new faces together.", "The slab's two sides differ, so its energy and stress are their means, and any pair of numbers is in the order of the terminations.", "The slab is bare and stoichiometric. A learned potential (PET-OMat) chose its cut and starting positions, from which r²SCAN relaxed it, with its middle held. A reconstruction may have been missed, and no other thickness was tried.", "The values leave out spin–orbit coupling.", "The remaining notes are on the crystal's structure and ground state.", "r²SCAN puts the magnetic metals Cr, Fe and Co too low in energy beside many of their compounds, so one that has been made can seem unstable, most of all where that element is among its competing phases.", "r²SCAN can give a metal moments that are too large, or that the real one lacks, and can choose the wrong order."], "structure": {"cell": {"a": 4.252, "b": 5.218, "c": 4.765}, "sites": [["Co", "1a", 0, 0, 0], ["Ir", "1d", 0.5, 0.5, 0.3219], ["Zn", "1b", 0, 0.5, 0.0049], ["Zn", "1c", 0.5, 0, 0.2922], ["Zn", "2g", 0, 0.2421, 0.4995], ["Zn", "2h", 0.5, 0.2504, 0.8173]], "relaxed_in": "r²SCAN", "starting_structure": "a calculated one from the Open Quantum Materials Database", "slab": {"atoms": 48, "thickness_A": 14.3, "surface_cell": {"a": 5.22, "b": 8.5, "gamma": 90.0}}}, "values": {"mean_surface_energy_J_per_m2": 1.09, "work_function_eV": [4.48, 4.4], "mean_tensile_surface_stress_averaged_over_directions_N_per_m": 1.7, "outer_atoms_move_out_from_slab_middle_A": [{"Zn": -0.12}, {"Zn": -0.15}], "moment_within_spheres_of_topmost_atoms_μB": [{"Co": 1.45}, {"Co": 1.32}], "their_moment_within_spheres_in_the_crystal_μB": [{"Co": 1.38}, {"Co": 1.38}]}, "ground_state": {"method": "r²SCAN", "program": "dft", "energy_above_hull_meV_per_atom": 66, "magnetic_order": "antiferromagnetic"}, "run_times": {"this_property": ["The learned potential PET-OMat, first guess at the structure, which DFT may not use (16 atoms): 11 s on 4 vCPUs (Intel Xeon).", "The learned potential PET-OMat, screening and relaxations of candidate slabs, 3 runs (at most 96 atoms): from 29 s (1 face) to 2.9 min (12 faces) on 16 vCPUs, summing to 4.0 min.", "r²SCAN relaxation in a fixed cell, 4 runs (spin-polarised, cell with vacuum): from 3.2 min (48 atoms, 35 k-points, 5 steps) to 8.2 min (48 atoms, 28 k-points, 5 steps) on 16 vCPUs (Intel Xeon), summing to 21 min.", "r²SCAN single point, 7 runs (spin-polarised): from 50 s (16 atoms, 1,053 k-points) to 6.0 min (48 atoms, 66 k-points, cell with vacuum) on 16 vCPUs, summing to 18 min.", "Together these used 12 vCPU-hours.", "These runs were for 4 cuts of its faces together."]}}